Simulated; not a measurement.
{"material": "amorphous SiO₂/largely crystalline HfO₂ with an oxide layer of 50% Po and 50% Ta", "family": "dipole layers between amorphous silica and largely crystalline hafnia", "design": {"dopant": "Po", "codopant": "Ta", "share": 50}, "added_cations_1e14_per_cm2": {"Po": 3.63, "Ta": 3.63}, "method": "Learned potentials made this structure. NEP89 quenched the two films, and PET-MAD relaxed them, and then, with every mass set to 25 u, melted the middle of the stack at 5000 K, held it at 3200 K for 4.5 ps, cooled it to 1400 K in 9 ps and then to 100 K, and relaxed it. r²SCAN at 500 eV (PAW, Γ point, dipole correction) then relaxed it for up to 12 steps, towards 0.12 eV/Å. Atoms tagged 0 stayed where the potentials put them, and those tagged 2 moved as one body. The undoped stacks' and crystalline oxides' values were calculated beforehand in the DFT code, with the same PAW files. A threshold shift is the vacuum step of a blank, which is the same stack with a layer of HfO₂, less this stack's.", "check_against_measurements": "This method missed its check: for six elements, differences between mean shifts were 0.32 V off, where 0.25 was allowed and predicting no change gives 0.44. That supports a large change's direction, and not its size. The other quantities are unchecked. No measured shift was compared for Po.", "limits": "There is no silicon channel, gate metal or fixed charge, and the layer was put at the interface by hand. The potentials have no explicit long-range electrostatics. PET-MAD's energies favour large dipoles more than r²SCAN's do, so it probably exaggerates differences between layers. The slab's free faces can set its gap. The melt's height is fixed by an assumed volume for each oxide, which the added thickness mostly repeats.", "note": "This is one small glass. Its step scatters from glass to glass by 0.6 to 1.2 V, depending on the layer, so only the mean of many is a prediction. A state's shares are as the DFT code divides it among the atoms, and another division would give other shares.", "zero_of_the_shifts": "The blank only adds HfO₂ to HfO₂, which should shift nothing, yet its vacuum step lies 0.26 ± 0.05 V from that of the stack with no layer, for an unknown cause. So the zero of these shifts is unsure by about that much, and those from the blank were mostly more negative than the measured ones.", "threshold_shift_of_all_cells_V": {"mean": -0.796, "standard_error": 0.076, "cells": 125, "mean_from_the_stack_with_no_layer": -0.512}, "r2SCAN": {"vacuum_step_hafnia_less_silica_eV": -0.296, "slab_gap_eV": 2.972, "highest_filled_state_shares": {"O": 0.96, "Si": 0.0, "Hf": 0.04, "Po": 0.0, "Ta": 0.0}, "lowest_empty_state_shares": {"O": 0.47, "Si": 0.04, "Hf": 0.0, "Po": 0.48, "Ta": 0.0}, "threshold_shift_V": -0.999, "largest_force_left_eV_per_angstrom": 0.103, "dopants": {"Po": {"effective_coordination_number": 3.5, "oxygen_bond_angstrom": 2.05, "share_of_its_oxygens_on_Si": 0.46, "share_of_its_oxygens_on_Hf": 0.15}, "Ta": {"effective_coordination_number": 5.11, "oxygen_bond_angstrom": 1.94, "share_of_its_oxygens_on_Si": 0.25, "share_of_its_oxygens_on_Hf": 0.45}}, "Si_O_Si_bridges": 41, "oxygens_on_one_Si": 14, "O_O_bonds": 0}, "structure_from_the_learned_potentials": {"cell_angstrom": [10.5, 10.5, 30.0], "elements": "O O Si O O O O Si O O O Si O O O Si O Si Si O O O O O O O Si O Si Si O O O Si O O Si O Si O Si O O O O Si O O Si O Si O O O O Si O O Si O O Si Si O O Si Si O Si Si O O O O Hf O O O O O O O O O Hf Hf O Hf Hf O O Hf O Hf O O O Hf O Hf Hf O O O O O O Hf Hf O O O Hf Hf O O Hf O Hf O O Hf O O O Hf O O O O Hf Hf O Hf O O O Hf O O O O Hf Hf O O Po O O Ta Ta O O O O O O Po O Po Ta O O Po O O O O O Ta", "tags": "10001001100001100100101100100110101011111001100111110011100001001111001122121112221222121112211211212121222122111212121122221221111222112111212111111111111111111111111111", "positions_angstrom": [[6.406, 9.183, 9.983], [10.329, 9.98, 5.553], [3.38, 1.358, 6.256], [6.757, 5.049, 8.449], [0.837, 9.299, 9.949], [6.169, 8.656, 5.752], [4.841, 9.188, 7.935], [3.578, 9.351, 11.964], [5.31, 4.885, 13.615], [3.032, 5.545, 5.327], [8.821, 7.913, 5.628], [7.364, 7.682, 6.296], [7.902, 3.769, 6.48], [8.141, 7.446, 10.444], [3.017, 2.087, 10.462], [0.332, 0.782, 6.371], [10.494, 8.426, 7.661], [4.11, 2.108, 9.259], [10.331, 9.633, 8.75], [9.469, 2.91, 8.477], [9.91, 2.768, 11.012], [4.723, 3.605, 9.077], [4.061, 6.696, 15.285], [5.214, 0.922, 9.573], [10.488, 4.592, 6.772], [1.016, 7.548, 5.362], [10.016, 3.799, 9.735], [3.54, 8.05, 5.99], [9.413, 3.357, 6.916], [2.833, 7.128, 16.215], [0.627, 0.998, 14.328], [0.295, 0.471, 7.974], [3.478, 0.394, 12.459], [10.304, 8.426, 6.031], [4.706, 8.529, 12.773], [1.853, 0.997, 5.935], [0.742, 8.691, 11.445], [8.544, 5.973, 12.554], [3.35, 1.964, 12.06], [10.358, 3.618, 13.905], [9.964, 0.053, 13.608], [9.912, 2.078, 6.049], [6.963, 6.157, 5.992], [5.873, 4.863, 11.056], [0.938, 4.448, 9.247], [3.625, 4.202, 6.094], [1.872, 6.428, 7.493], [2.18, 8.567, 12.146], [7.708, 8.502, 9.33], [3.849, 9.321, 10.362], [6.158, 4.137, 9.635], [10.412, 9.844, 12.227], [3.558, 1.579, 7.863], [3.666, 2.724, 5.404], [4.803, 2.678, 12.238], [5.032, 9.818, 9.406], [9.652, 6.38, 15.177], [4.324, 0.111, 5.789], [2.386, 6.914, 6.009], [5.187, 4.408, 6.461], [7.48, 7.823, 7.895], [9.16, 6.406, 11.149], [4.714, 9.126, 6.333], [2.556, 3.998, 7.317], [0.046, 7.228, 11.387], [1.097, 2.63, 14.15], [5.783, 3.969, 12.438], [2.188, 2.659, 12.941], [6.7, 4.818, 6.838], [1.29, 4.928, 7.729], [9.211, 5.143, 10.148], [8.793, 9.717, 9.246], [6.35, 5.671, 24.608], [1.1, 8.425, 22.848], [4.404, 5.804, 20.512], [1.091, 5.697, 22.656], [0.782, 4.26, 18.863], [8.162, 9.703, 18.932], [8.203, 8.412, 16.629], [4.604, 8.427, 22.836], [4.602, 0.452, 22.651], [6.35, 0.421, 24.604], [2.813, 1.714, 20.648], [2.847, 5.672, 24.602], [9.852, 9.545, 23.145], [8.098, 1.708, 24.241], [4.623, 4.601, 18.919], [8.099, 6.957, 24.238], [1.186, 0.594, 20.48], [6.356, 4.828, 20.855], [7.336, 4.55, 15.364], [4.6, 1.71, 24.235], [4.598, 3.176, 22.845], [4.552, 0.787, 20.605], [4.61, 4.114, 16.223], [9.85, 8.11, 24.673], [9.876, 2.154, 16.872], [7.983, 0.532, 20.445], [6.348, 8.112, 24.66], [3.045, 8.565, 19.264], [4.599, 6.962, 24.229], [6.146, 6.401, 17.129], [6.347, 2.862, 24.669], [7.803, 1.88, 18.823], [1.096, 3.173, 22.845], [9.847, 5.668, 24.608], [8.106, 8.422, 22.848], [9.741, 8.474, 19.386], [9.845, 4.292, 23.138], [9.846, 2.86, 24.666], [10.123, 6.836, 20.521], [9.851, 4.365, 21.067], [8.347, 5.638, 20.535], [2.846, 4.293, 23.138], [9.747, 9.739, 21.035], [2.853, 8.111, 24.659], [8.858, 4.903, 14.209], [9.853, 0.42, 24.617], [9.746, 2.88, 18.747], [2.576, 6.786, 20.059], [2.847, 2.861, 24.665], [2.853, 9.544, 23.134], [8.105, 0.446, 22.66], [4.601, 5.697, 22.652], [10.421, 7.454, 17.76], [1.098, 1.708, 24.237], [2.854, 0.42, 24.602], [8.768, 1.085, 13.312], [7.922, 7.226, 19.429], [6.221, 2.05, 20.801], [6.392, 3.284, 19.28], [6.35, 4.293, 23.139], [8.096, 3.169, 22.845], [1.096, 6.959, 24.237], [9.897, 1.665, 20.349], [6.692, 7.038, 14.511], [8.097, 5.696, 22.656], [1.096, 5.382, 20.473], [6.323, 9.958, 21.024], [2.976, 9.697, 21.047], [1.095, 0.45, 22.656], [2.365, 5.77, 17.068], [6.356, 9.545, 23.134], [6.536, 7.952, 18.214], [6.573, 9.938, 14.331], [1.716, 2.789, 15.639], [3.092, 3.96, 17.537], [1.194, 1.496, 18.512], [4.36, 10.131, 18.921], [5.668, 5.556, 15.461], [10.178, 7.986, 16.023], [0.258, 9.928, 16.629], [2.871, 4.531, 21.07], [5.019, 7.516, 19.567], [9.43, 9.344, 14.538], [7.322, 3.334, 12.689], [5.987, 1.369, 16.101], [7.648, 10.379, 16.044], [1.15, 9.386, 19.277], [6.716, 8.358, 13.097], [4.699, 0.646, 17.23], [8.195, 4.344, 18.983], [4.852, 2.051, 18.515], [8.091, 1.864, 11.446], [7.154, 2.91, 9.888], [2.991, 0.695, 16.519], [1.509, 7.686, 15.451], [3.254, 8.226, 17.321], [5.954, 9.574, 17.049], [0.988, 1.113, 16.697]]}, "structure_after_r2SCAN": {"cell_angstrom": [10.5, 10.5, 30.0], "elements": "O O Si O O O O Si O O O Si O O O Si O Si Si O O O O O O O Si O Si Si O O O Si O O Si O Si O Si O O O O Si O O Si O Si O O O O Si O O Si O O Si Si O O Si Si O Si Si O O O O Hf O O O O O O O O O Hf Hf O Hf Hf O O Hf O Hf O O O Hf O Hf Hf O O O O O O Hf Hf O O O Hf Hf O O Hf O Hf O O Hf O O O Hf O O O O Hf Hf O Hf O O O Hf O O O O Hf Hf O O Po O O Ta Ta O O O O O O Po O Po Ta O O Po O O O O O Ta", "tags": "10001001100001100100101100100110101011111001100111110011100001001111001122121112221222121112211211212121222122111212121122221221111222112111212111111111111111111111111111", "positions_angstrom": [[6.414, 9.189, 9.984], [10.329, 9.98, 5.553], [3.38, 1.358, 6.256], [6.757, 5.049, 8.449], [0.838, 9.302, 9.949], [6.169, 8.656, 5.752], [4.841, 9.188, 7.935], [3.6, 9.328, 11.973], [5.342, 4.881, 13.664], [3.032, 5.545, 5.327], [8.821, 7.913, 5.628], [7.364, 7.682, 6.296], [7.902, 3.769, 6.48], [8.139, 7.438, 10.453], [3.031, 2.091, 10.492], [0.332, 0.782, 6.371], [10.494, 8.426, 7.661], [4.108, 2.106, 9.27], [10.331, 9.633, 8.75], [9.469, 2.91, 8.477], [9.903, 2.765, 11.015], [4.723, 3.605, 9.077], [4.065, 6.623, 15.361], [5.209, 0.916, 9.575], [10.488, 4.592, 6.772], [1.016, 7.548, 5.362], [10.015, 3.797, 9.739], [3.54, 8.05, 5.99], [9.413, 3.357, 6.916], [2.841, 7.041, 16.311], [0.593, 0.93, 14.344], [0.295, 0.471, 7.974], [3.533, 0.376, 12.459], [10.304, 8.426, 6.031], [4.741, 8.504, 12.76], [1.853, 0.997, 5.935], [0.744, 8.691, 11.448], [8.561, 5.969, 12.575], [3.371, 1.951, 12.097], [10.36, 3.547, 13.958], [9.931, -0.009, 13.63], [9.912, 2.078, 6.049], [6.963, 6.157, 5.992], [5.881, 4.854, 11.073], [0.939, 4.441, 9.243], [3.625, 4.202, 6.094], [1.872, 6.428, 7.493], [2.182, 8.577, 12.154], [7.709, 8.496, 9.337], [3.854, 9.301, 10.365], [6.16, 4.134, 9.645], [10.383, 9.821, 12.222], [3.558, 1.579, 7.863], [3.666, 2.724, 5.404], [4.82, 2.68, 12.264], [5.032, 9.81, 9.412], [9.679, 6.321, 15.182], [4.324, 0.111, 5.789], [2.386, 6.914, 6.009], [5.187, 4.408, 6.461], [7.48, 7.823, 7.895], [9.164, 6.403, 11.167], [4.714, 9.126, 6.333], [2.556, 3.998, 7.317], [0.056, 7.224, 11.375], [1.092, 2.547, 14.221], [5.792, 3.981, 12.471], [2.207, 2.595, 13.02], [6.7, 4.818, 6.838], [1.29, 4.928, 7.729], [9.22, 5.143, 10.157], [8.796, 9.712, 9.246], [6.355, 5.415, 24.751], [1.105, 8.169, 22.99], [4.412, 5.56, 20.659], [1.096, 5.441, 22.799], [0.842, 4.046, 18.984], [8.134, 9.441, 19.069], [8.231, 8.34, 16.667], [4.609, 8.171, 22.979], [4.607, 0.196, 22.794], [6.355, 0.165, 24.746], [2.812, 1.45, 20.784], [2.852, 5.416, 24.745], [9.858, 9.289, 23.288], [8.103, 1.452, 24.383], [4.626, 4.41, 19.018], [8.104, 6.701, 24.381], [1.18, 0.344, 20.624], [6.35, 4.578, 20.986], [7.367, 4.517, 15.417], [4.605, 1.454, 24.377], [4.604, 2.919, 22.988], [4.556, 0.534, 20.763], [4.653, 4.04, 16.3], [9.855, 7.854, 24.815], [9.863, 2.065, 17.024], [7.987, 0.28, 20.599], [6.353, 7.856, 24.802], [3.044, 8.332, 19.4], [4.604, 6.706, 24.372], [6.145, 6.376, 17.209], [6.352, 2.606, 24.812], [7.817, 1.636, 18.974], [1.101, 2.916, 22.988], [9.852, 5.412, 24.751], [8.111, 8.166, 22.99], [9.738, 8.221, 19.516], [9.85, 4.036, 23.281], [9.851, 2.604, 24.808], [10.132, 6.586, 20.624], [9.854, 4.116, 21.177], [8.346, 5.405, 20.672], [2.851, 4.037, 23.281], [9.735, 9.483, 21.161], [2.858, 7.855, 24.802], [8.863, 4.859, 14.236], [9.858, 0.163, 24.76], [9.768, 2.692, 18.952], [2.582, 6.529, 20.142], [2.852, 2.605, 24.808], [2.858, 9.288, 23.277], [8.11, 0.19, 22.803], [4.606, 5.441, 22.795], [10.392, 7.32, 17.806], [1.103, 1.452, 24.38], [2.859, 0.164, 24.744], [8.726, 1.014, 13.302], [7.928, 6.968, 19.524], [6.228, 1.796, 20.945], [6.395, 3.035, 19.432], [6.355, 4.037, 23.282], [8.101, 2.912, 22.988], [1.102, 6.703, 24.379], [9.901, 1.424, 20.522], [6.712, 6.996, 14.575], [8.102, 5.44, 22.799], [1.117, 5.141, 20.623], [6.331, 9.688, 21.15], [2.992, 9.437, 21.174], [1.1, 0.194, 22.799], [2.395, 5.671, 17.161], [6.361, 9.288, 23.277], [6.514, 7.851, 18.439], [6.574, 9.861, 14.427], [1.689, 2.681, 15.724], [3.127, 3.87, 17.597], [1.156, 1.292, 18.652], [4.401, 9.895, 19.057], [5.684, 5.506, 15.563], [10.172, 7.915, 16.087], [0.221, 9.845, 16.693], [2.889, 4.292, 21.205], [5.016, 7.29, 19.729], [9.423, 9.27, 14.549], [7.348, 3.345, 12.703], [5.913, 1.203, 16.235], [7.608, 10.258, 16.161], [1.147, 9.148, 19.411], [6.72, 8.313, 13.187], [4.661, 0.458, 17.375], [8.191, 4.112, 19.132], [4.838, 1.855, 18.651], [8.101, 1.884, 11.474], [7.16, 2.908, 9.9], [2.956, 0.613, 16.666], [1.527, 7.618, 15.55], [3.28, 8.119, 17.433], [5.993, 9.433, 17.177], [0.959, 1.022, 16.82]]}, "run_times": ["melt and quench of 2 cells with the learned potential PET-MAD, 64 runs (170 atoms): 2,126 to 9,686 s each on 4 vCPUs (AMD EPYC, Intel Xeon).", "r²SCAN relaxation, 126 runs (170 atoms): 477 to 2,727 s each on 16 vCPUs (AMD EPYC, Intel Xeon).", "HSE06 single point, 4 runs (170 atoms): 732 to 1,342 s each on 16 vCPUs (AMD EPYC, Intel Xeon)."]}